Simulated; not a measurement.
{"formula": "BaFe2P2", "space_group": "I4/mmm", "property": "surface energy and work function", "of": {"face": "(1 0 3)", "termination": "Fe, with P at 0.60 Å beneath it as cut"}, "method": {"name": "r²SCAN on a slab", "program": "dft", "known_error": "In our r²SCAN tests on four faces of Fe and Ni, work functions were 0.25 to 1.0 eV too low, and Fe's mean surface energy matched measurement; other magnets' are untested."}, "notes": ["Those differ slightly, which adds to the error of any difference between the runs, and can by itself fail a check.", "The slab was started in the crystal's magnetic order, and no other was tried at the face.", "The surface stress is rough: in our test on one face of a metal, it went from 0.8 to 1.9 N/m with the mesh and the thickness.", "The moments are sizes, for each element's outermost atoms, however deep those lie. Each is within a sphere whose radius is about 0.4 of its atom's shortest bond, so a change in that bond at the face changes the value by that alone.", "The cut breaks 11.9 Ba–P (3.33 to 3.41 Å), 5.9 Fe–Fe (2.71 to 2.81 Å) and 5.9 Fe–P (2.31 Å) bonds per nm², for the two new faces together.", "The slab is bare and stoichiometric. A learned potential (PET-OMat) chose its cut and starting positions, from which r²SCAN relaxed it. A reconstruction may have been missed, and no other thickness was tried.", "The remaining notes are on the crystal's structure and ground state.", "In square sheets of Fe in tetrahedra, r²SCAN gives moments that are too large, and often a gap. Real crystals with such sheets are mostly metals, with smaller moments or, as in FeSe and LiFeAs, no magnetic order.", "r²SCAN can give a metal moments that are too large, or that the real one lacks, and can choose the wrong order."], "caution": "The crystal's structure or ground state is in some doubt; see the notes after the results.", "structure": {"cell": {"a": 3.899, "c": 12.69}, "sites": [["Ba", "2a", 0, 0, 0], ["Fe", "4d", 0, 0.5, 0.25], ["P", "4e", 0, 0, 0.3472]], "relaxed_in": "r²SCAN", "starting_structure": "a measured one from the Crystallography Open Database", "slab": {"atoms": 40, "thickness_A": 11.5, "surface_cell": {"a": 7.8, "b": 8.8, "gamma": 78.6}}}, "values": {"surface_energy_J_per_m2": 0.85, "work_function_eV": 3.34, "tensile_surface_stress_averaged_over_directions_N_per_m": 0.2, "outer_atoms_move_out_from_slab_middle_A": {"Fe": -0.27}, "moment_within_spheres_of_topmost_atoms_μB": {"Fe": 2.78}, "their_moment_within_spheres_in_the_crystal_μB": {"Fe": 2.55}}, "ground_state": {"method": "r²SCAN", "program": "dft", "energy_above_hull_meV_per_atom": 0, "magnetic_order": "antiferromagnetic"}, "notes_on_the_results": {"notes": ["The remaining notes are on the crystal's structure and ground state.", "Its volume ends 5% larger than in the measured structure from which it began, which is beyond the usual error.", "In its magnetic order, a distortion strains the crystal by up to 1.8%, which is averaged out in the structure that is given."]}, "run_times": {"this_property": ["The learned potential PET-OMat, first guess at the structure, which DFT may not use (10 atoms): 11 s on 4 vCPUs (AMD EPYC).", "The learned potential PET-OMat, screening and relaxations of candidate slabs, 3 runs (at most 96 atoms): from 51 s (1 face) to 2.3 min (12 faces) on 16 vCPUs (AMD EPYC), summing to 4.1 min.", "r²SCAN relaxation in a fixed cell, 4 runs (spin-polarised, cell with vacuum): from 72 s (30 atoms, 30 k-points, 6 steps) to 4.1 min (30 atoms, 30 k-points, 7 steps) on 16 vCPUs (AMD EPYC), summing to 8.4 min.", "r²SCAN single point (20 atoms, 100 k-points, spin-polarised, cell with vacuum): 3.1 min on 16 vCPUs (AMD EPYC).", "r²SCAN single point, 6 runs (spin-polarised): from 37 s (10 atoms, 1,100 k-points) to 4.0 min (30 atoms, 56 k-points, cell with vacuum) on 16 vCPUs, summing to 11 min.", "r²SCAN single point with band energies (30 atoms, 56 k-points, bands at 20 k-points, spin-polarised, cell with vacuum): 4.3 min on 16 vCPUs (AMD EPYC).", "Together these used 8.3 vCPU-hours.", "These runs were for 4 cuts of its faces together."]}}